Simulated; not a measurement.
{"formula": "CaLa2YCo", "space_group": "P4/mmm", "property": "Bader charges", "method": {"name": "r²SCAN, with Bader's analysis of an all-electron density by linearised augmented plane waves (LAPW), on the structure that was relaxed by PAW", "program": "The DFT code, after a first analysis in the DFT code", "known_error": "LAPW is used since a first analysis by PAW showed a very flat density between the atoms. There a small change of the density can create, remove or multiply the electrons outside the atoms, and the DFT code warns that even a small error or strain can change an atom's charge by over 1 e. We give no figure for LAPW's own error, and these values are for one functional, one volume and one k-mesh, and for its default basis. A larger basis can still change or remove a faint maximum."}, "notes": ["A Bader charge is not an oxidation state: in a salt it's usually smaller, and in an alloy it also counts how the atoms share the space.", "Our own script averages the atoms' charges, and gives any maximum of the density on a bond between two like atoms of a non-metal or metalloid to those atoms.", "Electrons between the atoms, as in an electride, count as an atom's unless the density has a maximum there."], "values": {"mean_charges_e": {"Ca": 0.93, "La": 0.48, "Y": 0.37, "Co": -2.13}, "mean_basin_volumes_Å3": {"Ca": 22.9, "La": 35.6, "Y": 37.5, "Co": 31.8}, "electrons_outside_the_atoms_per_formula_unit": 0.13}, "structure": {"cell": {"a": 5.387, "c": 5.695}, "sites": [["Ca", "1a", 0, 0, 0], ["La", "2e", 0, 0.5, 0.5], ["Y", "1c", 0.5, 0.5, 0], ["Co", "1d", 0.5, 0.5, 0.5]], "relaxed_in": "r²SCAN", "starting_structure": "a calculated one from the Alexandria database"}, "ground_state": {"method": "r²SCAN", "program": "dft", "energy_above_hull_meV_per_atom": null, "magnetic_order": null}, "notes_on_the_results": {"notes": ["The density has maxima away from the nuclei, whose 0.13 electrons per formula unit belong to no atom.", "The cell's one such maximum is faint: on the way to a nearby nucleus the density falls by only 0.048%. The charges of a formula unit's atoms add up to the electrons outside the atoms, and so depend on it too.", "A run by PAW on the same build, with a cutoff of 700 eV, has 0.12 electrons per formula unit outside the atoms, and the same charges within 0.01 e."]}, "run_times": {"this_property": ["r²SCAN single point with Bader charges (5 atoms, 588 k-points): 18 s on 4 vCPUs (AMD EPYC).", "r²SCAN all-electron LAPW single point with Bader charges (5 atoms, 588 k-points): 93 s on 4 vCPUs (Intel Xeon).", "r²SCAN single point with Bader charges (5 atoms, 588 k-points, 700 eV cutoff): 29 s on 4 vCPUs (Intel Xeon).", "Together these used 9.3 vCPU-minutes."]}}